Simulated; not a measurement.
{"material": "amorphous SiO₂/largely crystalline HfO₂ with an oxide layer of 50% In and 50% Th", "family": "dipole layers between amorphous silica and largely crystalline hafnia", "design": {"dopant": "Th", "codopant": "In", "share": 50}, "added_cations_1e14_per_cm2": {"In": 3.63, "Th": 3.63}, "method": "Learned potentials made this structure. NEP89 quenched the two films, and PET-MAD relaxed them, and then, with every mass set to 25 u, melted the middle of the stack at 5000 K, held it at 3200 K for 4.5 ps, cooled it to 1400 K in 9 ps and then to 100 K, and relaxed it. r²SCAN at 500 eV (PAW, Γ point, dipole correction) then relaxed it for up to 12 steps, towards 0.12 eV/Å. Atoms tagged 0 stayed where the potentials put them, and those tagged 2 moved as one body. The undoped stacks' and crystalline oxides' values were calculated beforehand in the DFT code, with the same PAW files. A threshold shift is the vacuum step of a blank, which is the same stack with a layer of HfO₂, less this stack's.", "check_against_measurements": "This method missed its check: for six elements, differences between mean shifts were 0.32 V off, where 0.25 was allowed and predicting no change gives 0.44. That supports a large change's direction, and not its size. The other quantities are unchecked. No measured shift was compared for In. No measured shift was compared for Th.", "limits": "There is no silicon channel, gate metal or fixed charge, and the layer was put at the interface by hand. The potentials have no explicit long-range electrostatics. PET-MAD's energies favour large dipoles more than r²SCAN's do, so it probably exaggerates differences between layers. The slab's free faces can set its gap. The melt's height is fixed by an assumed volume for each oxide, which the added thickness mostly repeats.", "note": "This is one small glass. Its step scatters from glass to glass by 0.6 to 1.2 V, depending on the layer, so only the mean of many is a prediction. A state's shares are as the DFT code divides it among the atoms, and another division would give other shares.", "zero_of_the_shifts": "The blank only adds HfO₂ to HfO₂, which should shift nothing, yet its vacuum step lies 0.26 ± 0.05 V from that of the stack with no layer, for an unknown cause. So the zero of these shifts is unsure by about that much, and those from the blank were mostly more negative than the measured ones. This layer's mean shift is negative from the blank and positive from the stack with no layer, so the calculation doesn't show which way it moves a threshold.", "threshold_shift_of_all_cells_V": {"mean": -0.2, "standard_error": 0.065, "cells": 126, "mean_from_the_stack_with_no_layer": 0.063}, "left_out_of_the_mean_because": "the gap was under 0.2 eV", "r2SCAN": {"vacuum_step_hafnia_less_silica_eV": -2.885, "slab_gap_eV": 0.172, "highest_filled_state_shares": {"O": 0.93, "Si": 0.06, "Hf": 0.0, "Th": 0.0, "In": 0.0}, "lowest_empty_state_shares": {"O": 0.55, "Si": 0.04, "Hf": 0.02, "Th": 0.06, "In": 0.32}, "threshold_shift_V": 1.094, "largest_force_left_eV_per_angstrom": 0.445, "dopants": {"In": {"effective_coordination_number": 4.8, "oxygen_bond_angstrom": 2.107, "share_of_its_oxygens_on_Si": 0.47, "share_of_its_oxygens_on_Hf": 0.53}, "Th": {"effective_coordination_number": 5.52, "oxygen_bond_angstrom": 2.333, "share_of_its_oxygens_on_Si": 0.4, "share_of_its_oxygens_on_Hf": 0.5}}, "Si_O_Si_bridges": 42, "oxygens_on_one_Si": 12, "O_O_bonds": 0}, "structure_from_the_learned_potentials": {"cell_angstrom": [10.5, 10.5, 29.0], "elements": "O O Si O Si O Si O O O O Si O Si O O Si O O O O O O Si O O O O Si O O O Si Si Si O O Si O O Si O Si O O Si Si O O Si O Si Si O Si Si O O O O O O O O O O O Si O O Si Si Hf O O Hf O Hf Hf O O O O O O Hf O Hf O O O O O Hf Hf O Hf Hf O O Hf Hf O O Hf Hf Hf O O Hf O Hf O O O O O O Hf Hf O O O Hf O Hf O O O O O O O O O O O O Hf O O O Hf Hf Th O In O O In Th Th O O O O In In O O O O O O O Th", "tags": "1110001100010010101011111100111101111010010011000101000010111001101101012222221122122222112122221221112112112121112222121212112111211111211211211111111111111111111111", "positions_angstrom": [[7.368, 4.395, 10.641], [5.204, 5.341, 9.391], [1.544, 8.484, 10.768], [10.055, 2.446, 8.798], [4.059, 4.326, 5.848], [10.076, 6.903, 7.64], [5.043, 8.546, 13.131], [0.038, 2.256, 14.171], [9.13, 8.247, 5.761], [6.52, 6.773, 7.603], [8.006, 0.011, 5.693], [4.427, 9.368, 10.196], [5.602, 4.932, 5.782], [1.937, 6.441, 5.54], [0.995, 7.533, 9.597], [5.473, 0.71, 6.43], [2.292, 7.224, 13.503], [7.048, 4.171, 7.835], [8.444, 8.635, 11.694], [9.766, 10.467, 7.546], [8.885, 0.176, 9.979], [5.426, 8.302, 9.561], [2.83, 9.196, 10.064], [3.759, 1.544, 9.172], [4.657, 2.872, 9.08], [9.086, 0.538, 12.642], [3.003, 5.303, 5.002], [2.064, 6.485, 7.165], [9.302, 9.979, 11.345], [8.301, 3.266, 12.829], [2.715, 4.438, 9.856], [1.008, 7.85, 14.264], [3.913, 1.186, 6.274], [7.893, 7.564, 12.81], [6.851, 5.188, 9.334], [6.246, 7.557, 12.777], [5.534, 9.77, 14.056], [9.46, 9.825, 6.056], [5.322, 0.565, 16.431], [7.665, 1.368, 7.888], [1.809, 9.397, 5.797], [7.513, 6.779, 9.637], [6.841, 5.403, 6.779], [6.835, 9.361, 7.806], [8.32, 8.158, 14.279], [0.923, 3.505, 13.507], [6.793, 7.977, 8.662], [0.389, 10.054, 5.272], [3.007, 0.001, 5.565], [7.914, 1.692, 13.072], [3.948, 2.685, 5.556], [4.027, 4.359, 8.868], [1.074, 7.456, 8.0], [0.328, 6.162, 5.235], [9.141, 1.09, 8.562], [9.542, 6.713, 6.113], [2.075, 7.514, 11.915], [3.537, 4.511, 7.329], [4.746, 0.375, 9.712], [8.629, 9.814, 16.428], [3.77, 7.91, 13.827], [3.166, 1.264, 7.72], [1.465, 8.93, 7.36], [1.166, 3.442, 11.886], [4.652, 9.437, 11.814], [2.218, 7.992, 5.035], [2.399, 3.149, 14.177], [7.509, 4.609, 12.255], [8.254, 5.712, 6.0], [2.577, 1.784, 10.28], [6.946, 0.243, 6.936], [2.474, 3.272, 10.967], [10.06, 8.797, 23.561], [3.057, 2.299, 21.992], [8.306, 4.703, 23.987], [8.309, 0.889, 22.472], [10.055, 2.302, 21.989], [4.808, 0.889, 22.475], [4.715, 5.13, 18.711], [8.271, 1.106, 20.336], [3.057, 7.547, 21.976], [1.309, 9.941, 23.993], [4.873, 8.876, 19.965], [8.312, 9.946, 23.993], [10.059, 5.02, 22.173], [6.559, 8.798, 23.565], [6.557, 10.274, 22.183], [1.31, 6.135, 22.455], [5.149, 3.704, 17.243], [10.252, 4.097, 18.953], [4.805, 9.945, 23.998], [1.337, 6.466, 20.307], [10.064, 7.548, 21.973], [3.059, 3.553, 23.574], [6.558, 3.556, 23.569], [8.306, 2.26, 23.945], [3.2, 2.354, 19.914], [10.057, 3.554, 23.571], [10.06, 10.274, 22.177], [6.539, 6.093, 18.388], [4.84, 10.314, 18.396], [8.499, 5.201, 18.391], [4.81, 2.258, 23.949], [1.378, 9.047, 19.879], [6.581, 7.703, 19.788], [1.309, 0.888, 22.471], [9.918, 2.385, 19.85], [0.079, 4.783, 13.986], [1.308, 7.499, 23.931], [10.147, 7.831, 19.888], [1.309, 4.697, 23.989], [6.382, 2.406, 16.31], [3.179, 9.226, 18.114], [3.206, 6.45, 18.285], [6.559, 5.021, 22.167], [8.311, 7.505, 23.927], [6.554, 2.3, 21.988], [3.06, 5.018, 22.175], [3.073, 7.873, 19.791], [8.309, 6.138, 22.453], [1.435, 1.155, 16.316], [4.81, 4.702, 23.989], [8.395, 6.378, 20.202], [3.058, 8.796, 23.563], [10.032, 9.077, 18.252], [8.37, 10.27, 18.512], [1.304, 2.254, 23.946], [4.824, 6.389, 20.343], [6.569, 9.131, 18.112], [2.601, 0.287, 13.526], [6.56, 7.55, 21.975], [3.166, 1.241, 18.243], [1.314, 1.634, 20.292], [8.08, 3.414, 16.81], [8.789, 5.815, 16.372], [10.142, 6.611, 18.234], [4.812, 7.504, 23.927], [6.791, 1.352, 18.207], [6.56, 2.38, 19.937], [3.058, 10.272, 22.18], [2.856, 3.88, 18.676], [4.83, 1.033, 20.223], [4.809, 6.136, 22.454], [1.314, 10.257, 17.984], [9.846, 7.718, 16.033], [10.038, 1.076, 18.369], [9.678, 3.98, 15.627], [7.978, 3.659, 19.656], [6.135, 4.72, 13.057], [6.912, 9.908, 15.474], [4.516, 1.272, 12.982], [0.743, 0.091, 14.44], [4.95, 3.622, 20.056], [1.12, 4.265, 16.578], [8.321, 6.02, 12.542], [6.569, 1.367, 12.249], [1.347, 5.33, 18.434], [4.222, 4.518, 13.531], [0.409, 9.53, 11.38], [2.63, 5.682, 13.795], [4.9, 2.764, 14.777], [7.515, 1.459, 14.678], [3.824, 3.229, 11.916], [1.054, 9.242, 16.306], [8.28, 8.901, 20.026], [2.834, 2.859, 16.398]]}, "structure_after_r2SCAN": {"cell_angstrom": [10.5, 10.5, 29.0], "elements": "O O Si O Si O Si O O O O Si O Si O O Si O O O O O O Si O O O O Si O O O Si Si Si O O Si O O Si O Si O O Si Si O O Si O Si Si O Si Si O O O O O O O O O O O Si O O Si Si Hf O O Hf O Hf Hf O O O O O O Hf O Hf O O O O O Hf Hf O Hf Hf O O Hf Hf O O Hf Hf Hf O O Hf O Hf O O O O O O Hf Hf O O O Hf O Hf O O O O O O O O O O O O Hf O O O Hf Hf Th O In O O In Th Th O O O O In In O O O O O O O Th", "tags": "1110001100010010101011111100111101111010010011000101000010111001101101012222221122122222112122221221112112112121112222121212112111211111211211211111111111111111111111", "positions_angstrom": [[7.466, 4.411, 10.654], [5.276, 5.343, 9.422], [1.743, 8.607, 10.604], [10.055, 2.446, 8.798], [4.059, 4.326, 5.848], [10.076, 6.903, 7.64], [5.331, 8.684, 13.059], [0.784, 2.374, 14.38], [9.13, 8.247, 5.761], [6.52, 6.773, 7.603], [8.006, 0.011, 5.693], [4.546, 9.468, 10.14], [5.602, 4.932, 5.782], [1.937, 6.441, 5.54], [1.132, 7.531, 9.594], [5.473, 0.71, 6.43], [2.612, 7.445, 13.314], [7.048, 4.171, 7.835], [8.702, 8.702, 11.806], [9.766, 10.467, 7.546], [8.911, 0.12, 9.977], [5.47, 8.303, 9.585], [2.965, 9.368, 9.862], [3.842, 1.572, 9.135], [4.727, 2.902, 8.991], [9.544, 0.624, 12.582], [3.003, 5.303, 5.002], [2.064, 6.485, 7.165], [9.534, 10.026, 11.303], [8.777, 3.34, 12.77], [2.813, 4.485, 9.853], [1.285, 8.027, 14.038], [3.913, 1.186, 6.274], [8.109, 7.554, 12.795], [6.925, 5.19, 9.33], [6.447, 7.566, 12.721], [6.001, 9.87, 13.892], [9.46, 9.825, 6.056], [6.216, 0.152, 16.482], [7.665, 1.368, 7.888], [1.809, 9.397, 5.797], [7.56, 6.793, 9.622], [6.841, 5.403, 6.779], [6.835, 9.361, 7.806], [8.55, 8.002, 14.323], [1.538, 3.716, 13.683], [6.793, 7.977, 8.662], [0.389, 10.054, 5.272], [3.007, 0.001, 5.565], [8.406, 1.765, 13.027], [3.948, 2.685, 5.556], [4.097, 4.391, 8.838], [1.074, 7.456, 8.0], [0.328, 6.162, 5.235], [9.141, 1.09, 8.562], [9.542, 6.713, 6.113], [2.483, 7.795, 11.756], [3.537, 4.511, 7.329], [4.914, 0.461, 9.655], [9.368, 9.665, 16.324], [4.04, 8.111, 13.818], [3.166, 1.264, 7.72], [1.465, 8.93, 7.36], [1.554, 3.553, 12.065], [4.816, 9.547, 11.761], [2.218, 7.992, 5.035], [3.107, 3.472, 14.234], [7.824, 4.583, 12.229], [8.254, 5.712, 6.0], [2.747, 1.83, 10.333], [6.946, 0.243, 6.936], [2.721, 3.333, 10.982], [10.88, 8.555, 23.593], [3.876, 2.058, 22.024], [9.125, 4.462, 24.02], [9.128, 0.648, 22.505], [10.874, 2.06, 22.021], [5.627, 0.648, 22.508], [5.486, 4.887, 18.723], [9.069, 0.84, 20.366], [3.876, 7.306, 22.008], [2.128, 9.7, 24.025], [5.647, 8.62, 19.989], [9.131, 9.704, 24.026], [10.878, 4.779, 22.205], [7.378, 8.557, 23.597], [7.376, 10.033, 22.216], [2.129, 5.894, 22.488], [5.854, 3.507, 17.21], [11.043, 3.836, 19.028], [5.624, 9.704, 24.03], [2.144, 6.203, 20.346], [10.883, 7.306, 22.005], [3.878, 3.311, 23.606], [7.377, 3.315, 23.601], [9.125, 2.018, 23.977], [4.018, 2.095, 19.909], [10.876, 3.312, 23.603], [10.879, 10.033, 22.209], [7.317, 5.832, 18.485], [5.648, 10.054, 18.418], [9.258, 4.947, 18.498], [5.629, 2.016, 23.981], [2.11, 8.767, 19.87], [7.368, 7.459, 19.831], [2.128, 0.647, 22.503], [10.724, 2.104, 19.877], [0.611, 4.909, 14.257], [2.127, 7.258, 23.964], [10.91, 7.576, 19.9], [2.128, 4.456, 24.021], [7.064, 2.116, 16.349], [3.927, 9.02, 18.158], [3.996, 6.223, 18.295], [7.378, 4.78, 22.2], [9.13, 7.264, 23.959], [7.373, 2.059, 22.021], [3.879, 4.776, 22.207], [3.852, 7.622, 19.806], [9.128, 5.897, 22.486], [2.123, 0.921, 16.456], [5.629, 4.46, 24.022], [9.196, 6.124, 20.269], [3.877, 8.555, 23.596], [10.727, 8.778, 18.204], [9.118, 10.006, 18.505], [2.123, 2.013, 23.978], [5.588, 6.138, 20.383], [7.388, 8.825, 18.208], [3.019, 0.532, 13.656], [7.38, 7.309, 22.007], [4.162, 1.088, 18.193], [2.138, 1.358, 20.301], [8.746, 3.155, 16.944], [9.385, 5.63, 16.496], [10.916, 6.35, 18.254], [5.631, 7.263, 23.959], [7.516, 1.086, 18.264], [7.364, 2.12, 19.983], [3.877, 10.031, 22.212], [3.619, 3.648, 18.726], [5.64, 0.772, 20.298], [5.628, 5.895, 22.486], [2.018, 9.922, 17.941], [10.442, 7.478, 15.997], [10.804, 0.781, 18.411], [10.341, 3.782, 15.814], [8.786, 3.395, 19.752], [6.519, 4.509, 13.19], [7.613, 9.748, 15.207], [4.951, 1.384, 12.878], [1.211, 0.073, 14.56], [5.759, 3.368, 20.043], [1.843, 4.04, 16.643], [8.558, 6.031, 12.486], [7.04, 1.461, 12.255], [2.118, 5.095, 18.451], [4.561, 4.79, 13.248], [0.622, 9.602, 11.23], [2.916, 5.88, 13.457], [5.454, 2.272, 14.935], [8.193, 1.442, 14.655], [4.171, 3.343, 11.789], [1.73, 8.952, 16.264], [9.091, 8.657, 20.075], [3.578, 2.625, 16.374]]}, "run_times": ["melt and quench of 2 cells with the learned potential PET-MAD, 64 runs (166 atoms): 2,127 to 7,478 s each on 4 vCPUs (AMD EPYC, Intel Xeon).", "r²SCAN relaxation, 128 runs (166 atoms): 109 to 1,569 s each on 16 vCPUs (AMD EPYC, Intel Xeon).", "HSE06 single point, 4 runs (166 atoms): 486 to 1,029 s each on 16 vCPUs (AMD EPYC, Intel Xeon)."]}